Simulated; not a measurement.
{"formula": "AlF3", "space_group": "Im-3", "property": "electric field gradients and quadrupole couplings", "method": {"name": "r²SCAN", "program": "dft", "known_error": "In our tests on 74 crystals, 83 quadrupole couplings of various elements lay typically 10% from the measured ones, and within 25% four times in five, though small ones can be far off."}, "notes": ["The gradients are for atoms at rest. Vzz is the tensor's principal value of largest size. A coupling is the size of eQVzz/h, for the isotope's tabulated quadrupole moment Q (Stone, IAEA, INDC(NDS)-0833, 2021).", "The remaining notes are on the crystal's structure and ground state.", "The gap of a halide in r²SCAN is typically 25 to 35% too narrow, by our tests."], "values": {"sites": {"Al": {"Vzz_1e21_V_per_m2": -0.026, "asymmetry": 0.0, "Vzz_axis": "along ⟨111⟩", "isotope": "27Al", "quadrupole_coupling_size_MHz": 0.091, "highest_NQR_line_MHz": 0.027}, "F": {"Vzz_1e21_V_per_m2": 12.2, "asymmetry": 0.07}}}, "structure": {"cell": {"a": 7.064}, "sites": [["Al", "8c", 0.25, 0.25, 0.25], ["F", "24g", 0, 0.2125, 0.2829]], "relaxed_in": "r²SCAN", "starting_structure": "a calculated one from the Open Quantum Materials Database"}, "ground_state": {"method": "r²SCAN", "program": "dft", "energy_above_hull_meV_per_atom": 0, "magnetic_order": "none"}, "notes_on_the_results": {"notes": ["Among the atoms of Al, Vzz lies along 4 different directions.", "By Löwdin's projections, Al's p orbital along the axis of Vzz holds 0.35 electrons, and the two across it 0.35 each on average. These counts move charge from anions to cations, so they compare only between sites with like neighbours, and to about 0.03 electron. In our tests an imbalance of under 0.2 electron followed the gradient poorly."]}, "run_times": {"this_property": ["r²SCAN single point with electric field gradients (16 atoms, 6×6×6 k-mesh): 4 s on 4 vCPUs (AMD EPYC).", "r²SCAN single point (16 atoms, 6×6×6 k-mesh): 7 s on 4 vCPUs (AMD EPYC).", "Together these used 44 vCPU-seconds."]}}